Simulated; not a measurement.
{"formula": "Ba3Mg7In4", "space_group": "C2/m", "property": "surface energy and work function", "of": {"face": "(0 0 1)", "terminations": ["Mg, with Mg at 0.66 Å and Mg at 1.66 Å beneath it as cut", "Mg, with Mg at 1.00 Å and BaIn at 1.18 Å beneath it as cut"]}, "method": {"name": "r²SCAN on a slab", "program": "dft", "known_error": "In our r²SCAN tests, work functions were 0.2 eV too low on average and up to 0.7 (37 faces of 16 crystals), and five elements' mean surface energies within 21% of measurement; compounds' are untested."}, "notes": ["The surface stress is rough: in our test on one face of a metal, it went from 0.8 to 1.9 N/m with the mesh and the thickness.", "The cut breaks 16.9 Ba–Mg (3.62 to 4.05 Å), 6.3 Mg–In (2.98 to 3.15 Å), 6.3 Mg–Mg (3.26 to 3.33 Å) and 4.2 Ba–In (4.00 Å) bonds per nm², for the two new faces together.", "The slab's two sides differ, so its energy and stress are their means, and any pair of numbers is in the order of the terminations.", "The slab is bare and stoichiometric. A learned potential (PET-OMat) chose its cut and starting positions, from which r²SCAN relaxed it, with its middle held. A reconstruction may have been missed, and no other thickness was tried."], "structure": {"cell": {"a": 18.562, "b": 5.113, "c": 10.594, "beta": 124.24}, "sites": [["Ba", "2a", 0, 0, 0], ["Ba", "4i", 0.295, 0, 0.2936], ["Mg", "2c", 0, 0, 0.5], ["Mg", "4i", 0.1516, 0, 0.4245], ["Mg", "4i", 0.3309, 0, 0.9815], ["Mg", "4i", 0.4988, 0, 0.6894], ["In", "4i", 0.1269, 0, 0.8384], ["In", "4i", 0.3455, 0, 0.7134]], "relaxed_in": "r²SCAN", "starting_structure": "a calculated one from the Alexandria database", "slab": {"atoms": 28, "thickness_A": 17.5, "surface_cell": {"a": 5.11, "b": 9.63, "gamma": 105.4}}}, "values": {"mean_surface_energy_J_per_m2": 0.61, "work_function_eV": [3.54, 2.98], "mean_tensile_surface_stress_averaged_over_directions_N_per_m": 0.5, "outer_atoms_move_out_from_slab_middle_A": [{"Mg": -0.25}, {"Mg": -0.35}]}, "ground_state": {"method": "r²SCAN", "program": "dft", "energy_above_hull_meV_per_atom": 33, "magnetic_order": "none"}, "notes_on_the_results": {"notes": ["Another cut of this face gives 0.6 J/m²."]}, "run_times": {"this_property": ["The learned potential PET-OMat, first guess at the structure, which DFT may not use (14 atoms): 10 s on 4 vCPUs (AMD EPYC).", "The learned potential PET-OMat, screening and relaxations of candidate slabs, 3 runs (at most 112 atoms): from 40 s (1 face) to 5.4 min (14 faces) on 16 vCPUs, summing to 8.2 min.", "r²SCAN relaxation in a fixed cell, 4 runs (cell with vacuum): from 34 s (28 atoms, 32 k-points, 5 steps) to 3.9 min (56 atoms, 16 k-points, 5 steps) on 16 vCPUs, summing to 7.2 min.", "r²SCAN single point, 8 runs: from 25 s (14 atoms, 528 k-points) to 2.4 min (28 atoms, 66 k-points, cell with vacuum) on 16 vCPUs, summing to 12 min.", "Together these used 7.2 vCPU-hours.", "These runs were for 4 cuts of its faces together."]}}